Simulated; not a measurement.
{"material": "amorphous La₂O₃", "defect": "interstitial Pt", "method": "These results are calculated by density functional theory, in the hybrid HSE06 unless a key names another functional. The film is modelled by 6 periodic cells, with no surface, which were chosen from 9 for a low energy and a wide gap. First the learned potential PET-MAD-S 1.6 quenched them from the melt at about 400 K/ps, with springs to keep hot anions from pairing. r²SCAN then aged each by keeping whichever of over 100 local disturbances lowered it, and r²SCAN+rVV10 relaxed it to zero stress. Plain r²SCAN then relaxed its atoms once more. Each site is a random hollow of a cell. The film only relaxes about the defect, and isn't melted or annealed with it, so an impurity that was there during growth may be bonded otherwise. The search can move the defect by a bond or more, and to another place at each charge. Our plane-wave PAW DFT code relaxed each charge at fixed volume and spin, first in r²SCAN (500 eV) from distorted starts and from the neighbouring charges' structures, and then in HSE06 (450 eV) from the best of those, at Γ. Spin–orbit coupling and zero-point motion are left out. Charged cells have Kumagai and Oba's correction, and vertical levels that of Gake et al., both in our own code, with the film's dielectric constants from perturbation theory in r²SCAN, at Γ in one to three of its cells.", "known_error": "In our tests, mostly on vacancies, H and main-group guests in oxides and nitrides, a site's thermodynamic level in HSE06 moved by 0.05 eV in VASP at the same structures (root mean square), by 0.2 in a cell four times as large, and by 0.2 with 60% more starts, which moved a mean of six sites by 0.1. Most hardly moved, and a few by 1 eV or more. Those starts moved HSE06's vertical levels by 0.4 eV, and formation energies in both HSE06 and r²SCAN by 0.2, apart from two sites in Si₃N₄. Where we compared them, HSE06's gaps of such cells lay from about 1.5 eV under measured ones (SiO₂ and AlN) to about 1 over (Nb₂O₅), so whether a level near an edge is in a real film's gap isn't settled.", "check_against_measurements": "In HSE06, eleven vertical levels in amorphous oxides were 0.9 eV from measured absorption, photoemission and detrapping energies (root mean square), which misses our bar of 0.6, though an absorption also has the attraction that these leave out. The error in a change was 1.2 eV, against 2.1 for predicting none. HSE06's thermodynamic levels in two silicate glasses failed against redox potentials in melts: under 80% of pairs were in order, and changes were worse than predicting none. A melt compensates each charge and these cells don't, and the errors follow the defect's charge, by about 1 eV for each unit.", "definitions": "A level is the Fermi level at which two relaxed charges are equal in energy, whatever barrier lies between them. A vertical level keeps the atoms of its first charge, and has no attraction between electron and hole. Each method's edges are its own highest filled and lowest empty levels of the same cell with nothing added. They can be tail states, and they and the film's own traps can lie on the miscoordinated atoms that a fast quench leaves. U is the level at which a charge gains an electron less that at which it loses one. It is given only at sites where every carrier is on or beside the defect, and the spin on the Pt changes in both steps with no bond between anions made or broken, so its mean needn't be the difference of the mean levels. A carrier counts as spread if under about half of it lies in a sphere of 15 atoms' volume. So small a cell can't hold a shallow, hydrogen-like state. A state with no unpaired electron is spin-restricted. Each method has its own state of each charge, which is the lowest that it found, except that one with a spread carrier has to be 0.7 eV lower to count, and one with a carrier trapped elsewhere 0.5 eV. Charges that weren't tried can be lower, as the film itself can trap further carriers. A bond is any contact within 0.45 Å of the covalent radii's sum that no third atom bridges at over 80°. Formation energies have the Fermi level at the method's own valence edge, and exchange atoms with fcc Pt. They leave out what the glass itself gained, where undoing the defect shows a gain. If the Pt held all the change, its formal valence would be the charge. An atom's spin or share is that in its Voronoi cell.", "charges_tried": ["+4", "+3", "+2", "+1", "0", "−1"], "site": "6 of 6", "place_angstrom": [6.37, 1.66, 11.28], "the_host_cells_atoms_by_number_of_bonds_in_r2scan": {"La": {"5": 3, "6": 23, "7": 14, "8": 2}, "O": {"3": 3, "4": 44, "5": 16}}, "structure_before_relaxing_made_from_the_r2scan_host": {"lattice_angstrom": [[11.763, 0.133, 0.508], [0.148, 12.619, -0.641], [0.507, -0.644, 12.442]], "positions_angstrom": {"La1": [4.9, 6.65, 0.11], "La2": [3.25, 6.05, 3.95], "La3": [11.26, 0.66, 9.32], "La4": [10.27, 8.8, 2.62], "La5": [2.39, 3.33, 6.77], "La6": [8.41, 4.09, 10.87], "La7": [2.24, -0.14, 11.68], "La8": [8.56, 5.63, 2.0], "La9": [11.44, 1.19, 5.77], "La10": [11.15, 10.33, 11.17], "La11": [7.39, 9.09, 0.15], "La12": [10.57, 4.49, 8.13], "La13": [5.77, 4.69, 7.75], "La14": [5.37, 11.52, 13.13], "La15": [9.02, 0.75, 11.76], "La16": [5.88, 3.0, 1.33], "La17": [10.83, 2.67, 1.48], "La18": [8.22, 11.24, 5.18], "La19": [4.63, 0.29, 8.05], "La20": [3.09, 0.0, 4.68], "La21": [10.42, 10.08, 7.62], "La22": [5.29, 2.91, 4.64], "La23": [7.67, 7.21, 9.2], "La24": [2.41, 2.78, 2.23], "La25": [2.46, 9.59, 0.31], "La26": [1.73, 9.49, 4.25], "La27": [8.2, 12.56, 1.99], "La28": [4.46, 2.84, 10.71], "La29": [0.79, 7.15, 7.1], "La30": [11.17, 6.83, 11.3], "La31": [8.42, 7.64, 5.76], "La32": [1.03, 3.37, 10.28], "La33": [7.15, 10.84, 9.11], "La34": [8.69, 2.94, 4.54], "La35": [11.38, 5.59, 4.7], "La36": [5.13, 8.79, 6.54], "La37": [3.19, 6.36, 9.71], "La38": [1.31, 6.09, 0.81], "La39": [11.7, 11.97, 2.15], "La40": [7.97, 1.79, 7.76], "La41": [2.54, 10.24, 7.99], "La42": [5.28, 9.07, 2.79], "O43": [1.47, 4.91, 2.9], "O44": [10.33, 1.34, 3.71], "O45": [7.55, 0.8, 4.77], "O46": [3.27, 7.17, 1.8], "O47": [4.41, 1.22, 3.04], "O48": [1.11, 7.24, 4.57], "O49": [9.79, 9.48, 5.41], "O50": [9.73, 9.42, 0.28], "O51": [0.74, 4.85, 6.16], "O52": [6.69, 0.79, 0.65], "O53": [1.86, 7.25, 11.5], "O54": [3.02, 7.94, 7.86], "O55": [6.02, 2.31, 9.01], "O56": [9.95, 2.95, 6.5], "O57": [3.56, 10.74, 2.41], "O58": [0.97, 1.09, 1.41], "O59": [6.95, 3.37, 6.25], "O60": [11.13, 8.57, 9.47], "O61": [6.77, 7.31, 1.73], "O62": [8.06, 9.31, 7.71], "O63": [3.36, 11.28, 6.01], "O64": [6.32, 3.8, 12.03], "O65": [1.75, 2.03, 4.67], "O66": [10.68, 6.77, 1.2], "O67": [4.11, 1.57, 6.24], "O68": [8.5, 3.43, 0.53], "O69": [10.13, 4.22, 3.13], "O70": [8.18, 4.81, 8.68], "O71": [12.67, 11.51, 9.62], "O72": [6.72, 9.39, 4.86], "O73": [3.74, 2.07, 0.28], "O74": [3.93, 10.87, 11.56], "O75": [0.88, 9.51, 6.49], "O76": [3.46, 4.86, 11.63], "O77": [0.66, 9.4, 2.09], "O78": [10.22, 12.44, 6.68], "O79": [3.91, 8.33, 4.59], "O80": [7.13, 3.88, 3.13], "O81": [4.99, 10.53, 8.24], "O82": [4.28, 4.15, 2.76], "O83": [9.38, 6.87, 3.82], "O84": [7.45, 9.13, 10.51], "O85": [1.0, 11.84, 3.81], "O86": [10.2, 6.61, 6.96], "O87": [9.74, 0.25, 0.97], "O88": [6.65, 10.83, 1.75], "O89": [8.63, 6.46, 11.32], "O90": [9.62, 11.54, 9.63], "O91": [4.85, 8.98, 0.29], "O92": [0.86, 3.81, 0.19], "O93": [3.5, 4.12, 8.79], "O94": [6.42, 6.92, 7.04], "O95": [0.72, 11.12, -0.45], "O96": [9.54, 11.03, 2.99], "O97": [9.22, 2.01, 9.71], "O98": [11.63, 1.48, 11.48], "O99": [3.16, 1.04, 9.76], "O100": [0.98, 5.73, 9.03], "O101": [10.74, 4.51, 10.67], "O102": [6.94, -0.33, 7.74], "O103": [5.66, 6.17, 9.94], "O104": [4.16, 4.63, 5.79], "O105": [12.28, 2.61, 8.56], "Pt106": [6.37, 1.66, 11.28]}}, "gap_in_hse06_ev": 4.62, "gap_in_r2scan_ev": 3.64, "levels": [{"charges": "+4/+3", "above_valence_edge_in_hse06_ev": 1.08, "below_conduction_edge_in_hse06_ev": 3.54, "above_valence_edge_in_r2scan_ev": 0.43}, {"charges": "+3/+2", "above_valence_edge_in_hse06_ev": 0.84, "below_conduction_edge_in_hse06_ev": 3.78, "above_valence_edge_in_r2scan_ev": 0.3}, {"charges": "+2/+1", "above_valence_edge_in_hse06_ev": 3.04, "below_conduction_edge_in_hse06_ev": 1.59, "above_valence_edge_in_r2scan_ev": 1.97}, {"charges": "+1/0", "above_valence_edge_in_hse06_ev": 1.33, "below_conduction_edge_in_hse06_ev": 3.3, "above_valence_edge_in_r2scan_ev": 0.64}, {"charges": "0/−1", "above_valence_edge_in_hse06_ev": 3.69, "below_conduction_edge_in_hse06_ev": 0.93, "above_valence_edge_in_r2scan_ev": 2.87}, {"charges": "+4/+2", "above_valence_edge_in_hse06_ev": 0.96, "below_conduction_edge_in_hse06_ev": 3.66, "above_valence_edge_in_r2scan_ev": 0.36}, {"charges": "+2/0", "above_valence_edge_in_hse06_ev": 2.18, "below_conduction_edge_in_hse06_ev": 2.44, "above_valence_edge_in_r2scan_ev": 1.3}], "vertical_levels": [{"from_charge": "+4", "to_charge": "+3", "above_valence_edge_in_hse06_ev": 2.48, "below_conduction_edge_in_hse06_ev": 2.14}, {"from_charge": "+3", "to_charge": "+4", "above_valence_edge_in_hse06_ev": -0.43, "below_conduction_edge_in_hse06_ev": 5.05, "notes_on_hse06": ["Here it lies within the valence band."]}, {"from_charge": "+3", "to_charge": "+2", "above_valence_edge_in_hse06_ev": 2.54, "below_conduction_edge_in_hse06_ev": 2.09}, {"from_charge": "+2", "to_charge": "+3", "above_valence_edge_in_hse06_ev": -0.16, "below_conduction_edge_in_hse06_ev": 4.79, "notes_on_hse06": ["Here it lies within the valence band."]}, {"from_charge": "+1", "to_charge": "+2", "above_valence_edge_in_hse06_ev": 0.06, "below_conduction_edge_in_hse06_ev": 4.56}, {"from_charge": "+1", "to_charge": "0", "above_valence_edge_in_hse06_ev": 2.8, "below_conduction_edge_in_hse06_ev": 1.83}, {"from_charge": "0", "to_charge": "+1", "above_valence_edge_in_hse06_ev": 0.19, "below_conduction_edge_in_hse06_ev": 4.43}, {"from_charge": "−1", "to_charge": "0", "above_valence_edge_in_hse06_ev": 1.53, "below_conduction_edge_in_hse06_ev": 3.09}], "u_by_charge_in_hse06_ev": {"+3": -0.24, "+2": 2.2, "+1": -1.71, "0": 2.37}, "states_in_hse06": [{"charge": "+4", "unpaired_electrons": 0, "carriers": "on or beside the defect", "lowest_of_the_charges_tried_at_fermi_levels": "below 0.96 eV", "formation_energy_in_r2scan_ev": -2.27, "correction_included_in_hse06_ev": 1.81, "bonds_of_the_added_Pt": "O at 1.92, O at 1.97, O at 1.99, O at 2.01, O at 2.09 Å", "other_minima": [{"uncorrected_energy_over_this_in_hse06_ev": 0.56, "unpaired_electrons": 2}], "unpaired_electrons_tried_in_either_method": [0, 2, 4], "starts": {"HSE06": 2, "r²SCAN": 26}, "largest_force_ev_per_angstrom": 0.017, "relaxed_positions_of_atoms_that_moved_over_0.15_angstrom": {"La1": [5.22, 6.92, -0.12], "La7": [2.09, 0.03, 11.74], "La8": [8.63, 5.88, 1.94], "La9": [11.2, 1.29, 5.6], "La10": [11.26, 10.41, 11.06], "La11": [7.48, 9.35, 0.22], "La12": [10.4, 4.44, 8.08], "La14": [5.33, 11.43, 13.68], "La15": [8.76, 0.66, 11.53], "La16": [6.04, 3.18, 1.58], "La17": [10.63, 2.64, 1.42], "La18": [7.89, 10.94, 4.67], "La19": [4.72, 0.01, 7.99], "La20": [2.74, -0.05, 4.93], "La21": [10.36, 10.26, 7.37], "La22": [5.08, 2.66, 4.82], "La24": [2.35, 2.7, 2.41], "La27": [8.3, 12.71, 1.8], "La28": [4.18, 3.17, 11.14], "La30": [11.32, 6.97, 11.31], "La32": [0.85, 3.58, 10.26], "La33": [7.18, 10.64, 8.99], "La34": [8.44, 3.23, 4.41], "La36": [5.07, 8.53, 6.58], "La38": [1.52, 6.13, 0.81], "La40": [8.14, 1.55, 7.75], "La42": [5.21, 8.93, 2.85], "O44": [9.89, 1.36, 3.6], "O45": [6.91, 1.76, 3.44], "O46": [3.43, 7.27, 1.84], "O47": [3.95, 1.08, 3.32], "O49": [9.61, 9.57, 5.24], "O51": [0.56, 4.82, 6.19], "O52": [6.38, 0.64, 0.46], "O55": [6.65, 0.51, 10.07], "O56": [9.71, 2.92, 6.44], "O57": [3.43, 10.69, 2.63], "O58": [0.74, 1.21, 1.47], "O59": [6.78, 2.99, 6.42], "O60": [11.37, 8.7, 9.49], "O61": [6.94, 7.64, 1.74], "O62": [8.22, 9.14, 7.69], "O63": [3.29, 11.25, 6.18], "O65": [1.53, 2.1, 4.77], "O66": [10.9, 6.8, 1.13], "O67": [3.85, 1.5, 6.47], "O68": [8.39, 3.25, 0.52], "O70": [7.98, 4.64, 8.78], "O71": [12.89, 11.71, 9.72], "O72": [6.65, 9.12, 4.87], "O73": [3.86, 1.94, 0.48], "O74": [4.34, 11.52, 11.51], "O76": [3.74, 5.32, 11.69], "O78": [10.26, 12.69, 6.73], "O80": [7.17, 4.59, 3.08], "O81": [5.01, 10.33, 8.17], "O82": [4.26, 3.96, 2.93], "O83": [9.56, 6.92, 3.8], "O85": [0.75, 11.84, 3.81], "O86": [10.04, 6.59, 7.19], "O87": [9.69, 0.3, 0.73], "O88": [6.67, 10.97, 2.29], "O89": [8.27, 6.43, 11.5], "O90": [9.77, 11.55, 9.5], "O91": [4.89, 9.36, 0.4], "O92": [1.53, 3.84, -0.09], "O93": [3.59, 4.04, 8.99], "O94": [6.52, 6.77, 6.98], "O95": [1.0, 11.22, -0.43], "O96": [9.55, 11.05, 2.78], "O98": [11.81, 1.63, 11.51], "O99": [3.94, 0.82, 10.18], "O101": [10.6, 4.74, 10.66], "O102": [6.91, -0.39, 7.17], "O103": [5.65, 6.42, 9.81], "O105": [12.27, 2.71, 8.69], "Pt106": [5.38, 0.34, 11.5]}}, {"charge": "+3", "unpaired_electrons": 1, "carriers": "on or beside the defect", "formation_energy_in_r2scan_ev": -1.84, "correction_included_in_hse06_ev": 1.2, "bonds_of_the_added_Pt": "O at 2.03, O at 2.06, O at 2.06, O at 2.11, O at 2.24, La at 3.25 Å", "atoms_with_most_spin": [{"atom": "Pt106", "spin": 0.49}, {"atom": "O73", "spin": 0.36, "from_the_added_atom_angstrom": 2.2, "bonds": "Pt at 2.24, La at 2.42, La at 2.55, La at 2.69, La at 2.95 Å"}], "unpaired_electrons_tried_in_either_method": [1, 3], "starts": {"HSE06": 1, "r²SCAN": 29}, "largest_force_ev_per_angstrom": 0.033, "relaxed_positions_of_atoms_that_moved_over_0.15_angstrom": {"La1": [4.93, 6.76, 0.0], "La3": [11.36, 0.76, 9.4], "La7": [2.07, -0.09, 11.72], "La8": [8.58, 5.79, 2.0], "La9": [11.2, 1.25, 5.61], "La13": [5.81, 4.69, 7.6], "La14": [5.39, 11.39, 13.67], "La15": [8.62, 0.71, 11.49], "La16": [5.97, 3.13, 1.51], "La17": [10.67, 2.7, 1.36], "La18": [7.9, 10.94, 4.66], "La19": [4.73, 0.0, 7.93], "La20": [2.76, -0.06, 4.85], "La21": [10.37, 10.29, 7.39], "La22": [5.08, 2.65, 4.71], "La24": [2.28, 2.76, 2.3], "La27": [8.32, 12.63, 1.73], "La28": [4.65, 2.98, 10.75], "La32": [1.05, 3.53, 10.38], "La33": [7.19, 10.68, 8.98], "La34": [8.44, 3.1, 4.39], "La36": [5.04, 8.55, 6.55], "La40": [8.14, 1.57, 7.8], "La42": [5.22, 8.88, 2.82], "O44": [9.89, 1.28, 3.61], "O45": [6.88, 1.63, 3.37], "O46": [3.44, 7.1, 1.81], "O47": [3.92, 1.1, 3.2], "O49": [9.59, 9.59, 5.3], "O52": [6.31, 0.55, 0.39], "O53": [2.19, 7.29, 11.54], "O55": [6.52, 1.09, 10.11], "O56": [9.74, 2.91, 6.45], "O57": [3.47, 10.64, 2.64], "O58": [0.75, 1.14, 1.46], "O59": [6.78, 2.92, 6.36], "O61": [6.79, 7.41, 1.57], "O62": [8.2, 9.12, 7.73], "O64": [6.35, 3.93, 12.11], "O65": [1.52, 2.06, 4.77], "O66": [10.82, 6.91, 1.13], "O67": [3.9, 1.45, 6.37], "O68": [8.37, 3.26, 0.49], "O70": [8.01, 4.59, 8.77], "O71": [12.79, 11.61, 9.66], "O72": [6.65, 9.1, 4.85], "O73": [3.75, 2.27, 0.27], "O74": [4.18, 11.37, 11.72], "O78": [10.28, 12.69, 6.74], "O79": [3.83, 8.2, 4.61], "O80": [7.12, 4.47, 3.11], "O81": [5.03, 10.32, 8.12], "O82": [4.22, 3.96, 2.88], "O85": [0.76, 11.79, 3.81], "O86": [10.08, 6.5, 7.08], "O87": [9.61, 0.31, 0.62], "O88": [6.72, 10.84, 2.25], "O90": [9.6, 11.57, 9.47], "O91": [4.87, 9.23, 0.41], "O92": [0.74, 3.93, 0.31], "O93": [3.74, 3.94, 8.78], "O96": [9.56, 11.05, 2.84], "O97": [9.37, 2.09, 9.7], "O98": [11.98, 1.56, 11.47], "O99": [3.82, 0.57, 10.09], "O102": [6.97, -0.43, 7.25], "O105": [12.34, 2.71, 8.7], "Pt106": [5.27, 0.1, 11.42]}}, {"charge": "+2", "unpaired_electrons": 0, "carriers": "on or beside the defect", "lowest_of_the_charges_tried_at_fermi_levels": "above 0.96 eV and below 2.18 eV", "formation_energy_in_r2scan_ev": -1.54, "correction_included_in_hse06_ev": 0.68, "bonds_of_the_added_Pt": "O at 2.02, O at 2.03, O at 2.05, O at 2.09 Å", "other_minima": [{"uncorrected_energy_over_this_in_hse06_ev": 0.3, "unpaired_electrons": 0}], "unpaired_electrons_tried_in_either_method": [0, 2], "starts": {"HSE06": 2, "r²SCAN": 23}, "largest_force_ev_per_angstrom": 0.023, "relaxed_positions_of_atoms_that_moved_over_0.15_angstrom": {"La1": [5.24, 6.93, -0.1], "La3": [11.4, 0.73, 9.39], "La8": [8.67, 5.86, 1.93], "La9": [11.24, 1.3, 5.61], "La10": [11.18, 10.43, 11.06], "La11": [7.5, 9.37, 0.29], "La12": [10.4, 4.43, 8.09], "La14": [5.31, 11.5, 13.54], "La15": [8.74, 0.74, 11.45], "La16": [6.07, 3.19, 1.56], "La17": [10.68, 2.62, 1.36], "La18": [7.88, 10.95, 4.59], "La19": [4.76, 0.04, 8.02], "La20": [2.79, -0.06, 4.9], "La21": [10.34, 10.27, 7.35], "La22": [5.11, 2.66, 4.83], "La24": [2.39, 2.7, 2.37], "La27": [8.26, 12.75, 1.77], "La28": [4.16, 3.16, 11.17], "La30": [11.38, 7.01, 11.29], "La32": [0.84, 3.6, 10.28], "La33": [7.14, 10.67, 9.04], "La34": [8.48, 3.24, 4.41], "La36": [5.08, 8.56, 6.58], "La38": [1.56, 6.19, 0.82], "La40": [8.15, 1.49, 7.76], "La41": [2.44, 10.13, 7.96], "O44": [9.91, 1.32, 3.62], "O45": [6.94, 1.79, 3.47], "O46": [3.53, 7.19, 1.9], "O47": [3.98, 1.09, 3.32], "O49": [9.6, 9.59, 5.22], "O50": [9.85, 9.41, 0.16], "O51": [0.58, 4.82, 6.19], "O52": [6.47, 0.82, 0.52], "O53": [1.89, 7.36, 11.41], "O55": [6.83, 0.44, 9.84], "O56": [9.75, 2.94, 6.43], "O57": [3.45, 10.68, 2.62], "O58": [0.79, 1.19, 1.45], "O59": [6.81, 3.0, 6.44], "O60": [11.35, 8.7, 9.45], "O61": [7.07, 7.67, 1.81], "O62": [8.21, 9.17, 7.69], "O63": [3.3, 11.27, 6.19], "O64": [6.25, 3.93, 12.11], "O65": [1.57, 2.11, 4.78], "O66": [10.94, 6.81, 1.13], "O67": [3.87, 1.51, 6.48], "O70": [8.01, 4.74, 8.79], "O71": [12.94, 11.7, 9.74], "O72": [6.65, 9.12, 4.86], "O73": [3.83, 1.85, 0.51], "O74": [3.88, 10.91, 11.92], "O76": [3.75, 5.35, 11.69], "O78": [10.3, 12.7, 6.72], "O80": [7.21, 4.6, 3.1], "O81": [4.98, 10.33, 8.19], "O82": [4.29, 3.95, 2.96], "O83": [9.61, 6.89, 3.81], "O84": [7.71, 9.19, 10.57], "O85": [0.78, 11.84, 3.83], "O86": [10.06, 6.59, 7.15], "O87": [9.62, 0.36, 0.69], "O88": [6.67, 10.99, 2.24], "O89": [8.21, 6.43, 11.51], "O90": [9.79, 11.62, 9.45], "O91": [4.98, 9.25, 0.41], "O92": [1.5, 3.91, -0.06], "O93": [3.64, 4.06, 8.99], "O94": [6.53, 6.79, 6.96], "O96": [9.52, 11.02, 2.7], "O97": [9.36, 2.15, 9.63], "O98": [11.75, 1.68, 11.48], "O99": [4.05, 0.89, 10.18], "O101": [10.61, 4.79, 10.67], "O102": [6.88, -0.36, 7.02], "O103": [5.66, 6.49, 9.78], "O105": [12.32, 2.71, 8.7], "Pt106": [5.59, 0.61, 11.47]}}, {"charge": "+1", "unpaired_electrons": 1, "carriers": "on or beside the defect", "formation_energy_in_r2scan_ev": 0.43, "correction_included_in_hse06_ev": 0.27, "bonds_of_the_added_Pt": "O at 2.01, O at 2.09, O at 2.25, La at 2.94, La at 3.11 Å", "atoms_with_most_spin": [{"atom": "Pt106", "spin": 0.56}, {"atom": "O73", "spin": 0.24, "from_the_added_atom_angstrom": 2.2, "bonds": "Pt at 2.25, La at 2.51, La at 2.58, La at 2.78, La at 2.89, La at 2.90 Å"}], "unpaired_electrons_tried_in_either_method": [1, 3], "starts": {"HSE06": 1, "r²SCAN": 18}, "largest_force_ev_per_angstrom": 0.008, "relaxed_positions_of_atoms_that_moved_over_0.15_angstrom": {"La13": [5.79, 4.84, 7.63], "La15": [9.18, 0.82, 11.76], "La16": [5.96, 3.14, 1.38], "La24": [2.42, 2.74, 2.4], "La28": [4.34, 2.95, 10.72], "La40": [8.01, 1.67, 7.85], "O45": [7.48, 0.84, 4.57], "O55": [6.03, 1.74, 9.46], "O59": [6.87, 3.19, 6.39], "O73": [4.05, 1.92, 0.14], "O93": [3.69, 4.15, 8.72], "O99": [3.01, 1.19, 9.8], "Pt106": [6.29, 0.81, 11.23]}}, {"charge": "0", "unpaired_electrons": 0, "carriers": "on or beside the defect", "lowest_of_the_charges_tried_at_fermi_levels": "above 2.18 eV and below 3.69 eV", "formation_energy_in_r2scan_ev": 1.07, "bonds_of_the_added_Pt": "O at 2.04, O at 2.11, La at 2.81, La at 2.98 Å", "unpaired_electrons_tried_in_either_method": [0, 2], "starts": {"HSE06": 1, "r²SCAN": 16}, "largest_force_ev_per_angstrom": 0.029, "relaxed_positions_of_atoms_that_moved_over_0.15_angstrom": {"La3": [11.42, 0.63, 9.29], "La15": [9.23, 0.82, 11.71], "La40": [8.05, 1.65, 7.87], "O45": [7.49, 0.78, 4.58], "O52": [6.63, 0.79, 0.48], "O55": [6.07, 1.86, 9.33], "O59": [6.91, 3.19, 6.37], "O62": [8.18, 9.21, 7.73], "O73": [3.65, 2.19, 0.34], "O93": [3.67, 4.13, 8.74], "O97": [9.44, 2.09, 9.64], "Pt106": [6.51, 0.82, 11.02]}}, {"charge": "−1", "unpaired_electrons": 1, "carriers": "on or beside the defect", "lowest_of_the_charges_tried_at_fermi_levels": "above 3.69 eV", "formation_energy_in_r2scan_ev": 3.93, "correction_included_in_hse06_ev": -0.15, "bonds_of_the_added_Pt": "O at 2.16, La at 2.85, La at 2.91, La at 2.91, La at 3.16, La at 3.52 Å", "atoms_with_most_spin": [{"atom": "Pt106", "spin": 0.56}, {"atom": "O55", "spin": 0.15, "from_the_added_atom_angstrom": 2.2, "bonds": "Pt at 2.16, La at 2.43, La at 2.48, La at 2.65, La at 2.73 Å"}], "unpaired_electrons_tried_in_either_method": [1], "starts": {"HSE06": 1, "r²SCAN": 12}, "largest_force_ev_per_angstrom": 0.033, "relaxed_positions_of_atoms_that_moved_over_0.15_angstrom": {"O52": [6.79, 0.9, 1.02], "O73": [3.66, 2.22, 0.35], "O74": [3.96, 10.92, 11.71], "O97": [9.35, 2.06, 9.63], "O102": [6.89, -0.42, 7.6], "Pt106": [6.42, 0.89, 10.57]}}]}